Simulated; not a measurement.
{"formula": "Sr3SbN", "space_group": "Pm-3m", "property": "spin–orbit splittings at the band edges", "method": {"name": "r²SCAN with spin–orbit coupling", "program": "dft", "known_error": "In our tests on 11 semiconductors with no atom heavier than tellurium, r²SCAN's split-off energies were typically 5% under the measured ones (in Carrier and Wei, arXiv:cond-mat/0403409), while its gaps are usually too narrow, and its spin splittings have had only one test against measurement (Sakano et al., arXiv:1205.3005)."}, "notes": ["The bands, and so the gap, were made self-consistent with spin–orbit coupling, with no atom moved.", "The crystal has an inversion, which with time reversal keeps every level twofold, so no band's spins are split.", "The remaining notes are on the crystal's structure and ground state.", "Without spin–orbit coupling, a narrow gap in r²SCAN+rVV10 of a compound of Sb, Te, Hg or Tl can be too wide as well as too narrow."], "caution": "The crystal's structure or ground state is in some doubt; see the notes after the results.", "values": {"r²SCAN_gap_without_the_coupling_eV": 0.55, "r²SCAN_gap_with_the_coupling_eV": 0.5, "valence_top_at": "Γ", "conduction_bottom_at": "Γ", "valence_split_off_energy_eV": 0.1, "valence_spin_splitting_meV": 0, "valence_spin_splitting_coefficient_α_eV_Å": 0, "conduction_spin_splitting_meV": 0, "conduction_spin_splitting_coefficient_α_eV_Å": 0}, "measured": ["Measured: band gap 1.15 eV (powder, diffuse reflectance).", "Measured: optical gap 1.15 eV (at an unstated temperature, by diffuse reflectance, on a powder)."], "structure": {"cell": {"a": 5.163}, "sites": [["Sr", "3c", 0, 0.5, 0.5], ["Sb", "1a", 0, 0, 0], ["N", "1b", 0.5, 0.5, 0.5]], "relaxed_in": "r²SCAN+rVV10", "starting_structure": "a calculated one from the Materials Project"}, "ground_state": {"method": "r²SCAN+rVV10", "program": "dft", "energy_above_hull_meV_per_atom": 0, "magnetic_order": "none"}, "notes_on_the_results": {"notes": ["Without the coupling, the valence edge at Γ is a threefold level. With it, the edge there is fourfold, counting spins, and a twofold level lies 102 meV lower, which is the split-off energy.", "Without the coupling, the conduction edge isn't a threefold level that lies clear of the other bands, so it gets no split-off energy.", "The remaining notes are on the crystal's structure and ground state.", "Learned potentials relaxed some other structures of this formula and put them higher, and DFT didn't calculate them, so one may still be lower."]}, "run_times": {"this_property": ["r²SCAN single point, 2 runs (5 atoms): 2 s (5×5×5 k-mesh) and 4 s (7×7×7 k-mesh) on 4 vCPUs (Intel Xeon).", "r²SCAN single point with band energies, 2 runs (5 atoms, 256 k-points): 2 s (bands at 2 k-points) and 8 s (bands at 44 k-points) on 4 vCPUs.", "r²SCAN+SOC single point with band energies (5 atoms, 108 k-points, with a search for the band edges): 13 s on 16 vCPUs (AMD EPYC).", "Together these used 4.5 vCPU-minutes."]}}